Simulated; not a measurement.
{"formula": "Mn2RuSi", "space_group": "F-43m", "property": "relaxed structure and formation energy", "method": {"name": "r²SCAN", "program": "dft", "known_error": "On magnetic metals in our tests, it missed measured formation enthalpies by 0.08 eV per atom and volumes by 2% on average."}, "notes": ["A learned potential took the relaxation's first steps, and DFT finished it. No distortion of lower symmetry was looked for, except any that an order of spins or orbitals brings, so the crystal may be unstable against one.", "The hull is built from a list of measured and predicted phases of these elements, in the same method. Most of those were relaxed by a learned potential and then loosely by DFT, which in a few left the potential's cell as it was.", "In our tests the cohesive energies of 22 transition metals missed by 0.4 eV per atom on average, and a compound carries its elements' errors in proportion.", "The states at the Fermi level are averaged over about 0.1 eV.", "A label such as Mn1 counts that element's sites, in the structure's order.", "The formation energy is relative to antiferromagnetic δ-Mn (lower in r²SCAN than its usual form), hcp Ru and diamond Si.", "Our list of phases has no other structure of this formula, so none was compared.", "r²SCAN can give a metal moments that are too large, or that the real one lacks, and can choose the wrong order.", "r²SCAN's large moments on Mn made several metals' volumes over 5% too large in our tests."], "caution": "Some of these results are doubtful; see the notes after them.", "structure": {"cell": {"a": 5.88}, "sites": [["Mn", "4a", 0, 0, 0], ["Mn", "4c", 0.25, 0.25, 0.25], ["Ru", "4b", 0.5, 0.5, 0.5], ["Si", "4d", 0.75, 0.75, 0.75]], "relaxed_in": "r²SCAN", "before_relaxation": {"source": "a calculated one from the Materials Project", "space_group": "F-43m", "cell": {"a": 5.805}, "sites": [["Mn", "4a", 0, 0, 0], ["Mn", "4c", 0.25, 0.25, 0.25], ["Ru", "4b", 0.5, 0.5, 0.5], ["Si", "4d", 0.75, 0.75, 0.75]]}}, "values": {"formation_energy_eV_per_atom": -0.369, "energy_above_hull_meV_per_atom": 42, "cohesive_energy_eV_per_atom": 4.72, "band_gap_eV": 0.0, "states_at_fermi_level_per_eV_per_atom": 0.56, "unenhanced_sommerfeld_coefficient_mJ_per_K2_per_mol_of_atoms": 1.33, "density_g_per_cm3": 7.81, "volume_Å3_per_atom": 12.7, "magnetic_order": "antiferromagnetic", "kind_of_order_is_decided_in_this_method": true, "net_moment_μB_per_formula_unit": 0.0, "dimensions_of_bonding": 3, "is_polar": false, "nearest_neighbours_Å": {"Mn–Mn": 2.55, "Mn–Ru": 2.55, "Mn–Si": 2.55}, "neighbours": {"Mn1": "4 Mn at 2.55 Å, 4 Si at 2.55 Å and 6 Ru at 2.94 Å", "Mn2": "4 Mn at 2.55 Å, 4 Ru at 2.55 Å and 6 Si at 2.94 Å", "Ru": "10 Mn (4 at 2.55 and 6 at 2.94 Å) and 4 Si at 2.55 Å", "Si": "10 Mn (4 at 2.55 and 6 at 2.94 Å) and 4 Ru at 2.55 Å"}, "lowest_mixture_of_other_formulas": [{"formula": "Ru2MnSi", "space_group": "Fm-3m", "share_of_atoms": 0.5, "formation_energy_eV_per_atom": -0.57, "structure_is_from": "the Materials Project"}, {"formula": "Mn5Si3", "space_group": "P6_3/mcm", "share_of_atoms": 0.333, "formation_energy_eV_per_atom": -0.378, "structure_is_from": "the Materials Project"}, {"formula": "Mn", "share_of_atoms": 0.167}], "energy_above_that_mixture_meV_per_atom": 42}, "notes_on_the_results": {"notes": ["The relaxed crystal is itself among the listed phases, one from the Materials Project, and the Materials Project or the COD lists a sample in its space group.", "In its magnetic order, a distortion strains the crystal by up to 0.6% and shifts atoms by up to 0.04 Å, which is averaged out in the structure that is given."]}, "run_times": {"relaxation_and_ground_state": ["r²SCAN single point, 11 runs (spin-polarised): from 5 s (4 atoms, 6×6×6 k-mesh) to 1.7 min (16 atoms, 256 k-points, light settings) on 4 vCPUs, summing to 5.9 min.", "r²SCAN single point, 2 runs (16 atoms, 256 k-points, spin-polarised, light settings): 18 to 23 s each on 16 vCPUs (AMD EPYC).", "r²SCAN relaxation, 3 runs (spin-polarised): from 56 s (4 atoms, 9×9×9 k-mesh, 9 steps) to 2.0 min (8 atoms, 392 k-points, 5 steps) on 4 vCPUs (Intel Xeon 6975P-C), summing to 4.4 min.", "r²SCAN relaxation (4 atoms, 16×16×16 k-mesh, spin-polarised, 4 steps): 20 s on 16 vCPUs (AMD EPYC).", "r²SCAN single point with band energies (8 atoms, 864 k-points, bands at 213 k-points, spin-polarised): 82 s on 4 vCPUs (Intel Xeon 6975P-C).", "Together these used 63 vCPU-minutes."]}}